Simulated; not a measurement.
{"formula": "KSi2N3", "space_group": "Cmc2_1", "property": "elastic stiffness", "method": {"name": "r²SCAN, from the stresses under strains of about 1% with the atoms relaxed, at 0 K", "program": "dft", "known_error": "In our tests of r²SCAN on semiconductors and insulators without moments, the bulk modulus was typically 6% from the measured one (167 crystals), and the shear modulus 4%, mostly too high (57)."}, "notes": ["The constants are the independent ones, in Voigt's notation, with x along a and y in the plane of a and b.", "The first three moduli are a polycrystal's, as Hill's means of Reuss's and Voigt's bounds, and they give the sound speeds and the Debye temperature. The hydrostatic bulk modulus is a single crystal's, in the limit of zero pressure. The minimum conductivity is Cahill's estimate of what vibrations alone would carry in the same solid fully disordered, at high temperature, and isn't the crystal's.", "An elastically stable crystal can still have unstable vibrations.", "The remaining notes are on the crystal's structure and ground state.", "The gap in r²SCAN is typically 20 to 30% too narrow, by our tests."], "caution": "The crystal's structure or ground state is in some doubt; see the notes after the results.", "values": {"bulk_modulus_GPa": 200, "shear_modulus_GPa": 134, "young_modulus_GPa": 328, "poisson_ratio": 0.23, "elastically_stable": true, "elastic_constants_GPa": {"C11": 511, "C12": 86.0, "C13": 56.5, "C22": 385, "C23": 105, "C33": 412, "C44": 137, "C55": 93.2, "C66": 111}, "density_g_per_cm3": 3.4, "hydrostatic_bulk_modulus_GPa": 199, "bulk_modulus_bounds_GPa": [199, 200], "shear_modulus_bounds_GPa": [129, 139], "universal_anisotropy_index": 0.39, "bulk_over_shear_modulus": 1.49, "young_moduli_along_x_y_z_GPa": [489, 347, 381], "linear_compressibilities_along_x_y_z_per_TPa": [1.46, 1.79, 1.77], "longitudinal_sound_speed_km_per_s": 10.6, "transverse_sound_speed_km_per_s": 6.27, "mean_sound_speed_km_per_s": 6.95, "debye_temperature_K": 925, "minimum_lattice_thermal_conductivity_W_per_m_K": 2.6}, "structure": {"cell": {"a": 9.486, "b": 5.659, "c": 5.002}, "sites": [["K", "4a", 0, 0.148, 0], ["Si", "8b", 0.1745, 0.3592, 0.4929], ["N", "4a", 0, 0.3289, 0.5055], ["N", "8b", 0.2385, 0.3811, 0.1578]], "relaxed_in": "r²SCAN", "starting_structure": "a calculated one from the Materials Project"}, "ground_state": {"method": "r²SCAN", "program": "dft", "energy_above_hull_meV_per_atom": 21, "magnetic_order": "none"}, "notes_on_the_results": {"notes": ["The remaining notes are on the crystal's structure and ground state.", "The crystal lies 21 meV per atom above another structure of this formula, one built by analogy with a form of KSi₂P₃, in space group C2/c."]}, "run_times": {"this_property": ["r²SCAN relaxation in a fixed cell for the elastic constants, 7 runs (12 atoms, 120 k-points): from 7 s (1 step) to 36 s (5 steps) on 4 vCPUs, summing to 2.5 min."]}}